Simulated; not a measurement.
{"material": "amorphous Si₈₁H₁₉ at 2.246 g/cm³", "nominal_atomic_percent": {"H": 19.0, "Si": 81.0}, "how_its_cells_were_made": "Learned potentials (NEPs) cooled 6 melts of about 116 atoms (starting temperature 1900 to 2200 K) at 4.2 to 19 K/ps, at the stated density. Of several coolings of each, the amorphous one of lowest energy was annealed by the learned potential PET-MAD. The amorphous ones were 4 from NEP89 and 2 from the NEP fitted to PBEsol. VASP, in r²SCAN+rVV10 without spin, then relaxed each glass's atoms at 0 K. Springs hindered gas molecules from forming while it was hot. The density is an input. So fast a quench leaves far more dangling bonds than a real film has, and the composition may really crystallise or unmix.", "cell": "Number 3 of 6. One cell's values scatter about the glass's.", "atoms_in_the_cell": {"H": 22, "Si": 94}, "structure": {"method": "A learned potential's quench, last relaxed in r²SCAN+rVV10 by our DFT code.", "cubic_cell_side_angstrom": 12.532, "positions_angstrom": {"H": [[8.39, 7.85, 3.1], [5.82, 4.65, 11.78], [0.01, 8.04, 11.7], [5.27, 12.42, 3.71], [3.39, 3.43, 0.5], [9.57, 8.97, 11.63], [7.72, 8.09, 0.11], [1.98, 3.87, 11.34], [7.36, 6.33, 11.07], [5.5, 11.75, 11.45], [3.55, 10.1, 6.9], [9.22, 8.4, 1.17], [2.06, 8.51, 10.97], [7.92, 3.18, 12.41], [2.64, 11.55, 11.79], [9.81, 10.6, 0.58], [7.88, 10.94, 10.31], [6.15, 1.4, 4.47], [5.03, 1.69, 6.38], [1.43, 10.56, 0.47], [12.27, 3.07, 3.91], [5.61, 11.73, 1.11]], "Si": [[4.87, 1.93, 10.78], [1.0, 1.34, 10.74], [6.99, 11.19, 0.88], [9.27, 3.83, 7.77], [2.69, 0.49, 7.27], [10.86, 6.66, 2.12], [3.9, 7.45, 7.19], [9.49, 12.07, 7.69], [7.37, 9.12, 7.72], [5.16, 11.14, 10.12], [12.47, 10.48, 0.41], [9.93, 2.47, 5.95], [7.01, 3.99, 7.26], [5.04, 4.21, 10.59], [4.29, 2.23, 0.53], [7.17, 1.43, 10.43], [8.08, 0.32, 12.24], [5.56, 4.44, 5.29], [12.16, 10.02, 10.67], [3.95, 5.08, 7.04], [12.04, 1.92, 4.86], [11.9, 9.15, 2.26], [11.17, 5.77, 4.32], [7.5, 5.42, 4.28], [2.59, 11.34, 2.69], [10.28, 6.68, 9.99], [8.23, 0.7, 6.06], [1.82, 5.91, 1.55], [5.76, 7.63, 8.65], [11.33, 0.18, 3.37], [6.41, 0.04, 8.73], [10.09, 10.68, 5.87], [9.05, 5.47, 1.03], [0.31, 8.3, 6.44], [9.19, 12.08, 4.21], [4.22, 11.38, 6.48], [5.09, 6.37, 1.73], [12.12, 2.6, 9.42], [11.82, 12.25, 10.31], [6.6, 9.05, 0.02], [1.41, 10.13, 9.18], [6.97, 5.17, 2.01], [3.06, 9.43, 1.41], [0.34, 10.93, 3.61], [0.76, 11.76, 7.57], [9.0, 8.6, 6.11], [1.5, 8.02, 2.47], [10.82, 7.13, 6.21], [1.75, 2.0, 5.73], [9.52, 4.09, 4.28], [8.61, 5.53, 11.19], [8.57, 3.4, 10.09], [2.43, 4.54, 3.29], [12.43, 10.49, 5.84], [1.75, 4.17, 6.61], [4.27, 5.87, 3.86], [11.51, 0.64, 8.21], [5.31, 8.87, 10.61], [1.36, 6.17, 9.59], [9.62, 9.69, 1.77], [7.65, 7.79, 4.4], [6.07, 2.99, 1.87], [8.05, 2.21, 1.03], [5.87, 9.34, 3.93], [12.28, 6.65, 11.18], [3.29, 8.51, 11.79], [1.85, 8.03, 8.21], [2.88, 4.96, 10.85], [10.57, 2.76, 11.12], [0.24, 4.55, 8.35], [2.69, 1.02, 1.8], [5.67, 5.23, 8.66], [8.67, 10.41, 9.16], [1.71, 7.63, 4.74], [10.14, 8.99, 10.24], [10.31, 0.55, 11.82], [11.68, 3.35, 0.61], [12.3, 5.55, 0.66], [5.2, 8.64, 1.85], [2.98, 2.3, 3.73], [5.3, 2.53, 4.0], [6.59, 11.19, 6.84], [3.01, 1.12, 9.56], [4.46, 11.26, 4.17], [7.87, 10.64, 2.99], [9.79, 3.41, 2.01], [6.32, 1.74, 7.13], [10.72, 5.63, 7.95], [3.48, 6.33, 0.06], [0.8, 1.65, 0.54], [11.7, 0.09, 1.05], [4.03, 7.94, 4.92], [2.93, 11.47, 10.32], [0.95, 5.41, 4.79]]}}, "density": {"method": "It's an input.", "g_per_cm3": 2.25}, "pressure": {"method": "The static pressure at that density, in r²SCAN+rVV10 by our DFT code.", "known_error": "It was within 1.5 GPa of VASP's in 19 films. It depends on the quench, and isn't a prediction of a deposited film's stress.", "gpa": 2.6}, "thermal_conductivity": {"method": "Calculated by the harmonic theory of Allen and Feldman, in r²SCAN+rVV10 without spin, by our plane-wave PAW DFT code. That relaxed the cell's atoms again at its volume, to 0.003 eV/Å, and found its force constants by perturbation theory, at 500 eV and the k-point (¼, ¼, ¼). They were interpolated to 4×4×4 wavevectors. The long-ranged forces of the Born charges are left out in this cell, where the filled and empty levels at that k-point, which may be a defect's, lie within 0.5 eV, and the levels there are smeared by 0.05 eV. A mode's diffusivity sums its couplings to the others by the heat flux, and we gave that sum's delta function a Gaussian's standard deviation of 1.1 meV, which is four spacings of the lower half of the modes. The modes have Bose–Einstein statistics, and the structure is frozen at every temperature. Anharmonicity, the long free paths of sound waves, any electrons' heat and a film's interfaces are left out.", "known_error": "It failed its check, and can read far too low. For 17 films of silicon nitride, silicon and carbon at room temperature, it gave a median 0.7 of the measured value, and 0.4 to 1.0 for eight in ten. It told them apart no better than one constant does. Hydrogenated silicon came out at a third of the measured value, and a bulk diamond-like carbon at under a tenth. Three carbon films read 0.8 to 1.5 at room temperature, and 0.4 to 0.9 at 100 K.", "cautions": ["Some of these results are doubtful; see the notes after them."], "at_300_k_w_per_m_k": 0.647, "along_x_y_and_z_at_300_k_w_per_m_k": [0.69, 0.611, 0.641], "by_temperature_w_per_m_k": {"100 K": 0.394, "150 K": 0.51, "200 K": 0.579, "250 K": 0.621, "300 K": 0.647, "400 K": 0.677, "500 K": 0.693, "600 K": 0.702}, "notes_on_the_results": {"cautions": ["In this cell, halving or doubling the Gaussian changes the value at 100 K by 14%."]}}, "run_times": ["r²SCAN+rVV10 relaxation, perturbation theory and Allen–Feldman sums in our DFT code (116 atoms): 1,464 s on 16 vCPUs (AMD EPYC)."]}